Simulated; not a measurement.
{"material": "amorphous SiO₂/largely crystalline HfO₂ with an oxide layer of 50% Nb and 50% Tm", "family": "dipole layers between amorphous silica and largely crystalline hafnia", "design": {"dopant": "Tm", "codopant": "Nb", "share": 50}, "added_cations_1e14_per_cm2": {"Nb": 3.63, "Tm": 3.63}, "method": "Learned potentials made this structure. NEP89 quenched the two films, and PET-MAD relaxed them, and then, with every mass set to 25 u, melted the middle of the stack at 5000 K, held it at 3200 K for 4.5 ps, cooled it to 1400 K in 9 ps and then to 100 K, and relaxed it. r²SCAN in our DFT code at 500 eV (PAW, Γ point, dipole correction) then relaxed it for up to 12 steps, towards 0.12 eV/Å. Atoms tagged 0 stayed where the potentials put them, and those tagged 2 moved as one body. The undoped stacks' and crystalline oxides' values were calculated beforehand in our DFT code, with the same PAW files. A threshold shift is the vacuum step of a blank, which is the same stack with a layer of HfO₂, less this stack's. The learned potential is poor for open 4f shells, so it melted Lu in place of Tm, and only the DFT relaxation tells the two apart. There Tm is trivalent, with its 4f electrons held in the core, so their levels are left out of the gap.", "check_against_measurements": "This method missed its check: for six elements, differences between mean shifts were 0.32 V off, where 0.25 was allowed and predicting no change gives 0.44. That supports a large change's direction, and not its size. The other quantities are unchecked. No measured shift was compared for Nb. No measured shift was compared for Tm.", "limits": "There is no silicon channel, gate metal or fixed charge, and the layer was put at the interface by hand. The potentials have no explicit long-range electrostatics. PET-MAD's energies favour large dipoles more than r²SCAN's do, so it probably exaggerates differences between layers. The slab's free faces can set its gap. The melt's height is fixed by an assumed volume for each oxide, which the added thickness mostly repeats.", "note": "This is one small glass. Its step scatters from glass to glass by 0.6 to 1.2 V, depending on the layer, so only the mean of many is a prediction. A state's shares are as our DFT code divides it among the atoms, and another division would give other shares.", "caution": "Some of these results are doubtful; see the notes after them.", "zero_of_the_shifts": "The blank only adds HfO₂ to HfO₂, which should shift nothing, yet its vacuum step lies 0.26 ± 0.05 V from that of the stack with no layer, for an unknown cause. So the zero of these shifts is unsure by about that much, and those from the blank were mostly more negative than the measured ones. This layer's mean shift is negative from the blank and positive from the stack with no layer, so the calculation doesn't show which way it moves a threshold.", "threshold_shift_of_all_cells_V": {"mean": -0.153, "standard_error": 0.073, "cells": 128, "mean_from_the_stack_with_no_layer": 0.112}, "r2SCAN": {"vacuum_step_hafnia_less_silica_eV": 1.119, "slab_gap_eV": 2.34, "highest_filled_state_shares": {"O": 0.95, "Si": 0.0, "Hf": 0.05, "Tm": 0.0, "Nb": 0.0}, "lowest_empty_state_shares": {"O": 0.56, "Si": 0.43, "Hf": 0.0, "Tm": 0.0, "Nb": 0.0}, "threshold_shift_V": -2.949, "largest_force_left_eV_per_angstrom": 0.118, "dopants": {"Nb": {"effective_coordination_number": 4.39, "oxygen_bond_angstrom": 1.914, "share_of_its_oxygens_on_Si": 0.19, "share_of_its_oxygens_on_Hf": 0.5}, "Tm": {"effective_coordination_number": 5.31, "oxygen_bond_angstrom": 2.209, "share_of_its_oxygens_on_Si": 0.39, "share_of_its_oxygens_on_Hf": 0.44}}, "Si_O_Si_bridges": 40, "oxygens_on_one_Si": 15, "O_O_bonds": 0}, "structure_from_the_learned_potentials": {"cell_angstrom": [10.5, 10.5, 29.0], "elements": "O O Si O O Si O O O O Si Si O Si O O Si Si Si O Si O O O Si Si O O O O Si Si O O O O Si O O O O O Si O Si Si O Si O O O O Si O O O O O O O O Si O Si Si Si O O Si O O O O O Hf O O O O O O Hf Hf Hf Hf O Hf Hf O O O O O O O Hf O Hf O O O O O O Hf O Hf Hf O O Hf O Hf O O O O O Hf Hf Hf O O Hf O O O Hf O O O Hf Hf O O Hf O O O O Hf Hf O O Tm O O Nb Nb O O O Nb O O O Tm O Tm O Tm O Nb O O O O O", "tags": "100111001101111001110010100101000110100000010100001100010110011111110101211221212111122111112222212112211222112221221111111122221112212212112222111111111111111111111111", "positions_angstrom": [[0.806, 4.523, 14.229], [4.109, 6.675, 7.228], [1.584, 4.051, 7.752], [4.064, 8.338, 10.939], [4.636, 2.846, 13.78], [2.009, 4.506, 10.928], [2.352, 7.379, 5.475], [8.678, 5.124, 7.369], [5.644, 2.636, 8.959], [8.129, 3.675, 9.275], [1.629, 8.667, 6.196], [9.386, 7.9, 13.45], [9.044, 8.633, 12.0], [1.389, 8.861, 9.373], [3.625, 4.518, 15.575], [1.655, 8.47, 7.822], [7.398, 9.168, 8.285], [1.894, 8.553, 14.226], [3.73, 9.942, 10.806], [0.54, 1.685, 13.384], [3.836, 0.393, 6.053], [2.869, 3.189, 7.284], [2.492, 7.847, 12.903], [0.127, 3.354, 7.587], [2.841, 7.339, 11.411], [7.943, 5.652, 6.005], [7.91, 9.407, 5.185], [10.357, 9.278, 9.639], [6.96, 10.434, 7.364], [3.049, 5.748, 11.306], [5.672, 6.67, 7.648], [6.789, 10.482, 5.744], [5.194, 10.15, 5.503], [2.433, 10.037, 9.796], [6.2, 4.296, 10.986], [5.534, 3.272, 6.41], [9.18, 9.602, 10.698], [0.074, 8.82, 5.708], [6.182, 8.06, 8.344], [6.534, 6.389, 6.317], [7.602, 4.289, 5.132], [2.514, 9.981, 5.802], [3.943, 3.288, 6.054], [1.625, 7.61, 10.36], [9.007, 8.393, 5.91], [4.889, 3.575, 15.248], [3.984, 0.674, 7.659], [2.973, 6.073, 6.222], [8.116, 2.613, 7.035], [3.692, 1.853, 5.3], [0.544, 4.814, 11.606], [1.756, 4.405, 9.317], [9.042, 3.619, 7.883], [3.614, 4.779, 5.4], [7.008, 1.477, 5.099], [3.404, 7.093, 17.946], [8.846, 6.849, 5.358], [0.267, 8.581, 14.006], [9.037, 3.696, 13.021], [8.65, 8.45, 7.509], [5.913, 5.393, 8.616], [4.972, 1.229, 8.798], [3.496, 0.217, 12.144], [10.278, 4.84, 13.043], [6.51, 4.088, 9.464], [2.123, 7.096, 16.938], [8.208, 8.108, 14.593], [6.41, 4.2, 14.994], [7.038, 2.917, 5.869], [7.819, 9.585, 9.777], [1.665, 5.462, 6.974], [4.986, 0.212, 9.99], [0.388, 5.969, 23.894], [2.429, 1.973, 15.383], [2.669, 4.178, 19.724], [8.028, 7.711, 21.886], [5.307, 0.715, 22.081], [1.784, 3.555, 17.96], [8.072, 2.459, 23.84], [1.38, 5.903, 19.641], [0.382, 2.47, 23.899], [10.198, 9.598, 18.441], [2.47, 7.673, 19.792], [10.205, 6.08, 18.397], [3.951, 0.613, 15.91], [0.38, 9.472, 23.901], [6.78, 4.21, 23.467], [5.144, 9.465, 18.314], [6.299, 0.536, 18.729], [1.414, 2.366, 20.048], [9.102, 9.688, 20.156], [3.88, 6.046, 20.234], [8.028, 4.208, 21.882], [8.072, 9.456, 23.846], [5.307, 4.215, 22.077], [1.53, 7.721, 23.472], [0.057, 0.717, 22.083], [0.103, 2.41, 18.473], [2.778, 7.726, 21.885], [1.142, 0.619, 17.952], [9.554, 9.751, 16.432], [8.028, 0.707, 21.887], [5.307, 7.718, 22.079], [3.949, 2.423, 20.17], [1.712, 3.889, 15.923], [0.055, 7.72, 22.085], [4.192, 2.466, 22.366], [6.778, 7.711, 23.47], [2.3, 10.077, 14.658], [9.426, 4.151, 18.227], [1.528, 0.72, 23.475], [8.077, 5.955, 23.84], [9.443, 2.464, 22.369], [4.995, 2.42, 16.424], [5.631, 2.463, 23.894], [2.823, 9.472, 23.845], [7.701, 1.726, 16.26], [9.25, 2.516, 20.235], [5.303, 2.492, 18.582], [7.934, 0.872, 19.858], [7.97, 4.189, 19.798], [9.17, 0.938, 18.308], [9.271, 5.789, 20.158], [2.505, 0.664, 19.682], [2.779, 4.218, 21.881], [2.828, 5.97, 23.836], [2.826, 2.473, 23.843], [9.445, 5.964, 22.368], [1.065, 7.927, 17.924], [6.952, 9.216, 16.9], [5.736, 7.78, 19.08], [9.441, 9.467, 22.372], [6.777, 0.71, 23.472], [3.882, 9.452, 20.013], [5.635, 5.964, 23.891], [4.195, 5.967, 22.363], [6.695, 2.569, 20.077], [0.057, 4.215, 22.083], [6.792, 4.03, 17.995], [8.998, 7.753, 18.167], [1.533, 4.218, 23.47], [4.191, 9.467, 22.37], [5.63, 9.463, 23.898], [2.778, 0.724, 21.888], [8.171, 3.873, 16.366], [6.497, 6.524, 16.968], [2.332, 7.612, 15.451], [9.2, 1.64, 12.751], [5.446, 5.985, 18.682], [6.499, 5.573, 20.059], [2.63, 3.152, 11.449], [8.955, 0.446, 14.205], [8.0, 7.504, 16.53], [3.85, 0.91, 18.064], [1.259, 5.731, 16.842], [10.408, 2.688, 16.289], [0.418, 0.728, 15.442], [4.146, 9.336, 16.655], [6.518, 3.566, 12.877], [9.476, 0.627, 11.179], [2.705, 1.898, 13.052], [5.796, 0.236, 15.001], [7.552, 0.075, 15.617], [1.343, 9.442, 19.901], [9.552, 6.304, 13.199], [9.057, 5.926, 16.374], [7.35, 1.754, 12.574], [4.284, 4.331, 18.47]]}, "structure_after_r2SCAN": {"cell_angstrom": [10.5, 10.5, 29.0], "elements": "O O Si O O Si O O O O Si Si O Si O O Si Si Si O Si O O O Si Si O O O O Si Si O O O O Si O O O O O Si O Si Si O Si O O O O Si O O O O O O O O Si O Si Si Si O O Si O O O O O Hf O O O O O O Hf Hf Hf Hf O Hf Hf O O O O O O O Hf O Hf O O O O O O Hf O Hf Hf O O Hf O Hf O O O O O Hf Hf Hf O O Hf O O O Hf O O O Hf Hf O O Hf O O O O Hf Hf O O Tm O O Nb Nb O O O Nb O O O Tm O Tm O Tm O Nb O O O O O", "tags": "100111001101111001110010100101000110100000010100001100010110011111110101211221212111122111112222212112211222112221221111111122221112212212112222111111111111111111111111", "positions_angstrom": [[0.913, 4.441, 14.161], [4.109, 6.675, 7.228], [1.584, 4.051, 7.752], [4.132, 8.238, 10.857], [4.709, 2.746, 13.721], [2.068, 4.415, 10.906], [2.352, 7.379, 5.475], [8.678, 5.124, 7.369], [5.644, 2.627, 8.95], [8.127, 3.673, 9.268], [1.629, 8.667, 6.196], [9.45, 7.822, 13.384], [9.067, 8.555, 11.947], [1.417, 8.806, 9.386], [3.69, 4.395, 15.528], [1.655, 8.47, 7.822], [7.398, 9.168, 8.285], [1.956, 8.447, 14.164], [3.796, 9.843, 10.786], [0.606, 1.614, 13.303], [3.836, 0.393, 6.053], [2.869, 3.189, 7.284], [2.575, 7.78, 12.833], [0.127, 3.354, 7.587], [2.91, 7.248, 11.358], [7.943, 5.652, 6.005], [7.91, 9.407, 5.185], [10.385, 9.201, 9.628], [6.96, 10.434, 7.364], [3.105, 5.655, 11.276], [5.672, 6.67, 7.648], [6.789, 10.482, 5.744], [5.194, 10.15, 5.503], [2.475, 9.968, 9.804], [6.198, 4.301, 10.973], [5.534, 3.272, 6.41], [9.211, 9.557, 10.681], [0.074, 8.82, 5.708], [6.182, 8.06, 8.344], [6.534, 6.389, 6.317], [7.602, 4.289, 5.132], [2.514, 9.981, 5.802], [3.943, 3.288, 6.054], [1.689, 7.519, 10.311], [9.007, 8.393, 5.91], [4.951, 3.452, 15.208], [3.984, 0.674, 7.659], [2.973, 6.073, 6.222], [8.116, 2.613, 7.035], [3.692, 1.853, 5.3], [0.594, 4.68, 11.564], [1.787, 4.382, 9.3], [9.042, 3.619, 7.883], [3.614, 4.779, 5.4], [7.008, 1.477, 5.099], [3.478, 6.926, 17.85], [8.846, 6.849, 5.358], [0.336, 8.513, 13.907], [9.093, 3.645, 13.046], [8.65, 8.45, 7.509], [5.913, 5.393, 8.616], [4.951, 1.227, 8.822], [3.58, 0.108, 12.128], [10.351, 4.758, 13.016], [6.51, 4.087, 9.461], [2.191, 6.952, 16.858], [8.27, 8.0, 14.505], [6.46, 4.091, 14.963], [7.038, 2.917, 5.869], [7.845, 9.57, 9.765], [1.665, 5.462, 6.974], [5.019, 0.158, 9.958], [0.444, 5.806, 23.802], [2.496, 1.856, 15.303], [2.738, 4.035, 19.649], [8.084, 7.547, 21.794], [5.364, 0.551, 21.989], [1.832, 3.42, 17.89], [8.129, 2.295, 23.748], [1.444, 5.756, 19.548], [0.439, 2.306, 23.808], [10.259, 9.447, 18.36], [2.544, 7.528, 19.715], [10.274, 5.932, 18.331], [4.028, 0.461, 15.84], [0.437, 9.308, 23.809], [6.836, 4.046, 23.375], [5.214, 9.293, 18.228], [6.357, 0.36, 18.671], [1.468, 2.191, 19.958], [9.165, 9.528, 20.055], [3.936, 5.888, 20.138], [8.084, 4.044, 21.79], [8.129, 9.292, 23.754], [5.364, 4.051, 21.985], [1.586, 7.557, 23.38], [0.114, 0.554, 21.992], [0.158, 2.258, 18.406], [2.834, 7.562, 21.793], [1.203, 0.482, 17.82], [9.603, 9.614, 16.334], [8.084, 0.543, 21.796], [5.364, 7.554, 21.987], [4.008, 2.256, 20.073], [1.774, 3.757, 15.874], [0.112, 7.556, 21.993], [4.248, 2.302, 22.274], [6.835, 7.547, 23.378], [2.369, 9.964, 14.597], [9.491, 4.009, 18.133], [1.584, 0.556, 23.383], [8.134, 5.791, 23.748], [9.5, 2.301, 22.277], [5.061, 2.276, 16.346], [5.688, 2.3, 23.802], [2.88, 9.308, 23.753], [7.75, 1.591, 16.212], [9.312, 2.365, 20.139], [5.373, 2.328, 18.509], [8.001, 0.715, 19.776], [8.031, 4.039, 19.714], [9.233, 0.783, 18.221], [9.327, 5.64, 20.063], [2.571, 0.507, 19.592], [2.835, 4.054, 21.789], [2.885, 5.806, 23.744], [2.882, 2.309, 23.751], [9.502, 5.8, 22.276], [1.142, 7.785, 17.837], [7.026, 9.079, 16.828], [5.798, 7.61, 18.992], [9.498, 9.303, 22.28], [6.833, 0.546, 23.38], [3.938, 9.282, 19.91], [5.691, 5.8, 23.799], [4.252, 5.803, 22.271], [6.762, 2.415, 19.977], [0.114, 4.051, 21.991], [6.858, 3.897, 17.903], [9.079, 7.608, 18.074], [1.589, 4.054, 23.378], [4.247, 9.304, 22.278], [5.686, 9.299, 23.806], [2.835, 0.56, 21.796], [8.269, 3.746, 16.28], [6.574, 6.388, 16.866], [2.361, 7.472, 15.364], [9.269, 1.579, 12.724], [5.515, 5.814, 18.59], [6.543, 5.402, 19.984], [2.709, 3.047, 11.363], [9.013, 0.366, 14.13], [8.07, 7.364, 16.449], [3.924, 0.748, 17.97], [1.325, 5.591, 16.756], [10.461, 2.571, 16.191], [0.492, 0.6, 15.403], [4.219, 9.18, 16.558], [6.586, 3.517, 12.851], [9.545, 0.568, 11.14], [2.777, 1.809, 13.024], [5.877, 0.096, 14.927], [7.626, -0.06, 15.562], [1.398, 9.301, 19.798], [9.655, 6.236, 13.104], [9.138, 5.805, 16.258], [7.423, 1.71, 12.468], [4.348, 4.164, 18.397]]}, "notes_on_the_results": {"known_limit": "Where our DFT code holds a lanthanide's 4f shell in the core, it uses pslibrary's PAW files with an added f projector. That projector was set by agreement with VASP, so a repeat in VASP isn't wholly independent. "}, "run_times": ["melt and quench of 2 cells with the learned potential PET-MAD, 64 runs (168 atoms): 2,195 to 6,364 s each on 4 vCPUs (AMD EPYC, Intel Xeon).", "r²SCAN relaxation in our DFT code, 128 runs (168 atoms): 156 to 834 s each on 16 vCPUs (AMD EPYC, Intel Xeon).", "HSE06 single point in our DFT code, 4 runs (168 atoms): 662 to 961 s each on 16 vCPUs (AMD EPYC)."]}